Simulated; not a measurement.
{"formula": "Sr2Cu4InSn3", "space_group": "P-4m2", "property": "Bader charges", "method": {"name": "r²SCAN, with Bader's analysis of the density", "program": "our DFT code", "known_error": "In our tests on over 100 crystals, our DFT code's and VASP's mean charges of an element differed by 0.01 e in the median, and by about 0.3 e at most, in perchlorates, where our DFT code's match a calculation with all the electrons."}, "notes": ["Sites are numbered by element in the order of the structure's list, and are given only where an element's atoms differ by 0.05 e or more.", "A Bader charge is not an oxidation state: in a salt it's usually smaller, and in an alloy it also counts how the atoms share the space.", "Our own script averages the atoms' charges, and gives any maximum of the density on a bond between two like atoms of a non-metal or metalloid to those atoms.", "Electrons between the atoms, as in an electride, count as an atom's unless the density has a maximum there.", "The values leave out spin–orbit coupling."], "values": {"mean_charges_e": {"Sr": 1.39, "Cu": -0.43, "In": -0.01, "Sn": -0.34}, "charges_of_unlike_sites_e": {"Cu1": -0.33, "Cu2": -0.33, "Cu3": -0.53, "Sn1": -0.26, "Sn2": -0.39}, "mean_basin_volumes_Å3": {"Sr": 19.5, "Cu": 18.7, "In": 24.2, "Sn": 27.4}}, "structure": {"cell": {"a": 4.507, "c": 10.833}, "sites": [["Sr", "2g", 0, 0.5, 0.2402], ["Cu", "1a", 0, 0, 0], ["Cu", "1b", 0.5, 0.5, 0], ["Cu", "2g", 0, 0.5, 0.6356], ["In", "1c", 0.5, 0.5, 0.5], ["Sn", "1d", 0, 0, 0.5], ["Sn", "2g", 0, 0.5, 0.8758]], "relaxed_in": "r²SCAN", "starting_structure": "a calculated one from the Alexandria database"}, "ground_state": {"method": "r²SCAN", "program": "our DFT code", "energy_above_hull_meV_per_atom": 28, "magnetic_order": "none"}, "run_times": {"this_property": ["Our DFT code, r²SCAN single point with Bader charges (10 atoms, 384 k-points): 42 s on 4 vCPUs (AMD EPYC)."]}}